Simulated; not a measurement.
{"formula": "EuNpO4", "space_group": "C2/c", "property": "magnetic ground state among collinear orders", "method": {"name": "r²SCAN", "program": "dft", "known_error": "On compounds of Ce, Yb and the actinides in our tests, it told rightly whether a magnet has a net moment or is an antiferromagnet in 29 of 41, and gave moments to 30 of 43 that have no magnetic order."}, "notes": ["The moments are spins alone, and a site's is that within a sphere whose radius is about 0.4 of its atom's shortest bond.", "A label such as O1 counts that element's sites, in the structure's order.", "The values with spin–orbit coupling rest on a further run, with no atom moved and the spins started along c. All the others leave it out. A small change in an actinide's spin doesn't show that the coupling matters little.", "r²SCAN puts Eu's filled 4f levels too high, which narrows the gap of a compound of divalent Eu or closes it, and its volume can be 5% too small. It also binds trivalent Eu too weakly, by about 0.6 eV for each Eu atom beyond its usual error, in our test against measurement.", "A partly filled 5f shell has several states in r²SCAN, and a calculation can end in one that is up to 0.1 eV per atom above the lowest, with another gap and another ranking of the magnetic orders.", "The moments on neptunium are the spins alone, without the orbital moment, which opposes the spin and is usually as large or larger. The real moments on neptunium, and their order, may be quite different, or they may vanish.", "r²SCAN puts the filled 5f levels of neptunium too high and the empty ones too low, so the real gap may be much wider than r²SCAN's, as it was by 1.5 to 2 eV in our tests of three dioxides."], "caution": "Some of these results are doubtful; see the notes after them.", "values": {"magnetic_order": "ferromagnetic", "kind_of_order_is_decided_in_this_method": true, "net_moment_μB_per_formula_unit": 8.0, "magnetisation_T": 1.15, "site_moments_μB": {"Eu": 6.05, "Np": 1.66, "O1": -0.1, "O2": -0.07}, "with_spin_orbit": {"sizes_of_spin_moments_μB": {"Eu": 6.03, "Np": 1.53}, "net_spin_moment_μB_per_formula_unit": 7.85}, "without_it_on_the_same_k_points": {"sizes_of_spin_moments_μB": {"Eu": 6.05, "Np": 1.66}, "net_spin_moment_μB_per_formula_unit": 8.0}, "list_of_orders": [{"order": "parallel spins", "energy_meV_per_magnetic_atom": 0}, {"order": "spins opposed in half of the Np–Np pairs at 3.86 Å, half at 5.44 Å and half of the Eu–Eu pairs at 3.73 Å", "energy_meV_per_magnetic_atom": 5.1}, {"order": "spins opposed in half of the Np–Np pairs at 3.86 Å, all at 5.44 Å and half of the Eu–Eu pairs at 3.73 Å", "energy_meV_per_magnetic_atom": 7.7}, {"order": "spins opposed in all of the Np–Np pairs at 3.86 Å, none at 5.44 Å and all of the Eu–Eu pairs at 3.73 Å", "energy_meV_per_magnetic_atom": 9.6}, {"order": "Eu opposed to Np", "energy_meV_per_magnetic_atom": 21}]}, "structure": {"cell": {"a": 11.797, "b": 5.44, "c": 5.474, "beta": 113.07}, "sites": [["Eu", "4e", 0, 0.2331, 0.25], ["Np", "4c", 0.25, 0.25, 0], ["O", "8f", 0.1251, 0.4595, 0.0557], ["O", "8f", 0.135, 0.0313, 0.6405]], "relaxed_in": "r²SCAN", "starting_structure": "a guess, made by putting other elements into another crystal's structure, and relaxing or resizing it with learned potentials"}, "ground_state": {"method": "r²SCAN", "program": "dft", "energy_above_hull_meV_per_atom": 0}, "notes_on_the_results": {"notes": ["By their coarse meshes of k-points, the list's energies can be several meV off.", "Its Eu has a moment of about 6 μB, which marks it as trivalent, or nearly so. The real trivalent ion has no moment in its ground state, since its orbital moment, which is left out here, cancels its spin. r²SCAN also puts its one empty majority-spin 4f level at or just above the Fermi level, which closes any real gap or makes it far too narrow.", "This is the lowest state found from ten collinear starts. The list's distances and energies, per Eu or Np atom, are from rougher runs with fewer k-points, on the structure relaxed from parallel spins. With the two compared states relaxed and with the full k-points, the best other state of short period (spins opposed in half of the Np–Np pairs at 3.86 Å, all at 5.44 Å and half of Eu–Eu at 3.73 Å) lies 7.4 meV per Eu or Np atom higher. An order that turns over less often, as with two layers up and two down, or unevenly, as with one spin in four, lies closer to parallel spins, at +5.1 meV per Eu or Np atom with the full k-points, but isn't counted as the best other state. The list leaves out further states, from +7.9 up."]}}